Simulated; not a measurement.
{"material": "In(101) on TiSi₂(010) (C49 structure)", "family": "metal films on silicides and a germanide", "design": {"metal": "In(101)", "substrate": "C49-TiSi2(010)"}, "interface": "In(101) on TiSi₂(010) (C49 structure)", "metal_structure": "body-centred tetragonal", "model": "A clean film on a clean face, at 0 K. It is strained to a common cell with at least six of its atoms to a layer, and never to a smaller one or a multiple of that, even where the two lattices match, so it usually meets the face at many different sites. The work of adhesion is the work to part them, or twice the metal's surface energy if that is less. The contact angle follows from it by the Young–Dupré equation.", "method": "r²SCAN+rVV10 with PAW at 450 eV, in the DFT code. The learned potential PET-MAD searched for the face's reconstruction and the film's placing, and DFT relaxed the lowest that it found, with the ceramic's lower half held and the film's outer layers rigid. There is no dipole correction. Each material's crystal and surface energy, and an insulator's band edges, were calculated once beforehand, and aren't among this design's timed runs.", "check_against_measurements": {"summary": "No measurement of wetting was found for these crystals, so the values are unchecked. On insulating oxides and halides, the same method's changes were 0.73 J/m² off, against 0.84 for predicting none.", "properties": {}}, "caution": "Some of these results are doubtful; see the notes after them.", "work_of_adhesion_J_per_m2": 1.03, "work_to_part_J_per_m2": 1.54, "work_to_part_before_sides_relax_J_per_m2": 1.75, "work_to_part_by_PET_MAD_J_per_m2": 1.26, "given_back_as_sides_relax_J_per_m2": {"film": 0.14, "ceramic": 0.07}, "contact_angle_degrees": 0, "metal_surface_energy_J_per_m2": 0.52, "ceramic_surface_energy_mean_of_both_faces_J_per_m2": 2.02, "first_layer_above_highest_ceramic_atom_angstrom": 2.07, "first_layer_to_nearest_ceramic_atom": {"In–Si": {"least_angstrom": 2.7, "mean_angstrom": 2.77, "film_atoms": 14, "film_atoms_near_the_least": 14, "near_means_within_angstrom": 0.35}, "In–Ti": {"least_angstrom": 3.0, "mean_angstrom": 3.16, "film_atoms": 14, "film_atoms_near_the_least": 14, "near_means_within_angstrom": 0.35}}, "in_the_top_angstrom_of_a_cell_of_the_bare_face": "1 Si and 1 Ti", "area_angstrom2": 138.0, "film_principal_strains": [0.0457, -0.0077], "angle_as_laid_between_film_shortest_in_plane_bond_and_face_shortest_repeat_degrees": 39.0, "k_mesh": [3, 2, 1], "crystals": ["TiSi₂ is indexed in Cmcm, with a = 3.521 Å, b = 13.469 Å, c = 3.562 Å, as DFT relaxed it. It started from the Materials Project's entry mp-1077503, which PET-MAD relaxed first."], "structure_relaxed_by_PET_MAD": {"cell_angstrom": [[3.521, 10.687, 0.0], [-10.564, 7.125, 0.0], [0.0, 0.0, 33.189]], "elements": ["Si", "Si", "Si", "Si", "Si", "Si", "Si", "Si", "Si", "Si", "Si", "Ti", "Ti", "Ti", "Ti", "Ti", "Ti", "Ti", "Ti", "Ti", "Ti", "Ti", "Si", "Si", "Si", "Si", "Si", "Si", "Si", "Si", "Si", "Si", "Si", "Si", "Si", "Si", "Si", "Si", "Si", "Si", "Si", "Si", "Si", "Si", "Ti", "Ti", "Ti", "Ti", "Ti", "Ti", "Ti", "Ti", "Ti", "Ti", "Ti", "Si", "Si", "Si", "Si", "Si", "Si", "Si", "Si", "Si", "Si", "Si", "Si", "Si", "Si", "Si", "Si", "Si", "Si", "Si", "Si", "Si", "Si", "Ti", "Ti", "Ti", "Ti", "Ti", "Ti", "Ti", "Ti", "Ti", "Ti", "Ti", "Si", "Si", "Si", "Si", "Si", "Si", "Si", "Si", "Si", "Si", "Si", "Si", "Si", "Si", "Si", "Si", "Si", "Si", "Si", "Si", "Si", "Si", "Ti", "Ti", "Ti", "Ti", "Ti", "Ti", "Ti", "Ti", "Ti", "Ti", "Ti", "Si", "Si", "Si", "Si", "Si", "Si", "Si", "Si", "Si", "Si", "Si", "In", "In", "In", "In", "In", "In", "In", "In", "In", "In", "In", "In", "In", "In", "In", "In", "In", "In", "In", "In", "In", "In", "In", "In", "In", "In", "In", "In", "In", "In", "In", "In", "In", "In", "In", "In", "In", "In", "In", "In", "In", "In", "In", "In", "In", "In", "In", "In", "In", "In", "In", "In", "In", "In", "In", "In"], "positions_angstrom": [[-7.048, 8.01, 5.5], [-7.048, 11.573, 5.5], [-7.048, 15.135, 5.5], [-3.527, 4.448, 5.5], [-3.527, 8.01, 5.5], [-3.527, 11.573, 5.5], [-3.527, 15.135, 5.5], [-0.005, 0.886, 5.5], [-0.005, 4.448, 5.5], [-0.005, 8.01, 5.5], [-0.005, 11.573, 5.5], [-5.286, 9.792, 5.985], [-5.286, 13.354, 5.985], [-8.808, 6.23, 5.985], [-1.765, 6.23, 5.985], [-1.765, 9.792, 5.985], [-1.765, 13.354, 5.985], [-5.286, 6.23, 5.985], [-8.808, 9.792, 5.985], [1.756, 6.23, 5.985], [1.756, 9.792, 5.985], [-1.765, 2.667, 5.985], [-5.285, 8.013, 7.952], [-5.285, 11.575, 7.952], [-5.285, 15.138, 7.952], [-1.764, 4.451, 7.952], [-1.764, 8.013, 7.952], [-1.764, 11.575, 7.952], [-5.285, 4.451, 7.952], [-8.806, 8.013, 7.952], [-8.806, 11.575, 7.952], [1.758, 8.013, 7.952], [1.758, 11.575, 7.952], [-7.046, 9.795, 7.958], [-7.046, 13.357, 7.958], [-7.046, 16.919, 7.958], [-3.524, 6.232, 7.958], [-3.524, 9.795, 7.958], [-3.524, 13.357, 7.958], [-7.046, 6.232, 7.958], [-0.003, 2.67, 7.958], [-0.003, 6.232, 7.958], [-0.003, 9.795, 7.958], [-3.524, 2.67, 7.958], [-7.044, 8.015, 9.954], [-7.044, 11.577, 9.954], [-7.044, 15.139, 9.954], [-3.522, 4.452, 9.954], [-3.522, 8.015, 9.954], [-3.522, 11.577, 9.954], [-3.522, 15.139, 9.954], [-0.001, 0.89, 9.954], [-0.001, 4.452, 9.954], [-0.001, 8.015, 9.954], [-0.001, 11.577, 9.954], [-5.282, 9.797, 10.545], [-5.282, 13.359, 10.545], [-8.804, 6.234, 10.545], [-1.761, 6.234, 10.545], [-1.761, 9.797, 10.545], [-1.761, 13.359, 10.545], [-5.282, 6.234, 10.545], [-8.804, 9.797, 10.545], [1.761, 6.234, 10.545], [1.761, 9.797, 10.545], [-1.761, 2.672, 10.545], [-5.28, 8.014, 12.131], [-5.282, 11.576, 12.129], [-5.281, 15.138, 12.129], [-1.755, 4.451, 12.131], [-1.759, 8.015, 12.132], [-1.757, 11.576, 12.131], [-5.276, 4.45, 12.131], [-8.8, 8.013, 12.129], [-8.802, 11.576, 12.129], [1.764, 8.015, 12.13], [1.767, 11.576, 12.13], [-7.041, 9.795, 12.743], [-7.041, 13.357, 12.74], [-7.038, 16.919, 12.741], [-3.516, 6.232, 12.738], [-3.52, 9.798, 12.742], [-3.518, 13.356, 12.732], [-7.038, 6.228, 12.733], [0.007, 2.668, 12.745], [0.005, 6.235, 12.736], [0.006, 9.795, 12.735], [-3.512, 2.666, 12.741], [-7.036, 8.007, 14.723], [-7.041, 11.578, 14.73], [-7.038, 15.14, 14.725], [-3.51, 4.453, 14.722], [-3.521, 8.013, 14.72], [-3.519, 11.58, 14.73], [-3.514, 15.134, 14.725], [0.009, 0.888, 14.732], [0.007, 4.457, 14.727], [0.002, 8.021, 14.733], [0.007, 11.577, 14.733], [-5.278, 9.798, 14.746], [-5.276, 13.356, 14.743], [-8.794, 6.229, 14.745], [-1.754, 6.238, 14.745], [-1.757, 9.8, 14.741], [-1.756, 13.356, 14.736], [-5.278, 6.226, 14.741], [-8.798, 9.795, 14.751], [1.762, 6.239, 14.749], [1.763, 9.799, 14.747], [-1.753, 2.668, 14.748], [-5.285, 7.994, 16.712], [-5.282, 11.608, 16.729], [-5.252, 15.118, 16.714], [-1.741, 4.455, 16.716], [-1.783, 8.025, 16.712], [-1.755, 11.579, 16.714], [-5.252, 4.431, 16.707], [-8.773, 7.977, 16.724], [-8.816, 11.605, 16.728], [1.745, 8.028, 16.723], [1.77, 11.538, 16.736], [-7.04, 9.799, 17.222], [-7.051, 13.394, 17.259], [-7.016, 16.878, 17.254], [-3.516, 6.224, 17.267], [-3.55, 9.806, 17.253], [-3.456, 13.352, 17.445], [-6.985, 6.17, 17.406], [0.02, 2.65, 17.251], [-0.049, 6.283, 17.411], [-0.063, 9.795, 17.453], [-3.487, 2.66, 17.26], [1.848, 9.649, 19.502], [0.31, 15.126, 19.46], [-2.676, 15.107, 19.562], [-5.412, 16.536, 19.531], [3.34, 15.054, 19.464], [-0.319, 18.67, 19.439], [-3.343, 18.79, 19.49], [-6.905, 19.153, 19.605], [2.65, 18.731, 19.549], [0.258, 21.964, 19.551], [-3.741, 21.833, 19.546], [-0.223, 11.865, 19.547], [-5.364, 13.493, 19.544], [-5.16, 24.461, 19.537], [-1.47, 11.112, 22.318], [-2.216, 14.437, 22.424], [-5.513, 15.713, 22.411], [-8.753, 16.999, 22.46], [0.251, 16.557, 22.192], [-2.943, 17.738, 22.321], [-6.186, 19.086, 22.466], [1.011, 13.192, 22.237], [-0.448, 19.859, 22.262], [-3.655, 21.043, 22.4], [-7.085, 22.381, 22.422], [-1.168, 23.087, 22.331], [-4.468, 24.357, 22.434], [2.773, 18.52, 22.46], [-0.191, 9.709, 24.99], [-0.946, 13.017, 24.99], [-4.216, 14.289, 24.99], [-7.485, 15.561, 24.99], [1.57, 15.052, 24.99], [-1.7, 16.325, 24.99], [-4.97, 17.597, 24.99], [-8.24, 18.869, 24.99], [0.815, 18.36, 24.99], [-2.455, 19.633, 24.99], [-5.725, 20.905, 24.99], [0.06, 21.668, 24.99], [-3.209, 22.941, 24.99], [-6.479, 24.213, 24.99], [0.266, 11.638, 27.689], [-0.489, 14.946, 27.689], [-3.759, 16.219, 27.689], [-7.029, 17.491, 27.689], [2.026, 16.982, 27.689], [-1.244, 18.254, 27.689], [-4.514, 19.527, 27.689], [-7.783, 20.799, 27.689], [1.272, 20.29, 27.689], [-1.998, 21.562, 27.689], [-5.268, 22.834, 27.689], [-3.004, 12.911, 27.689], [-6.274, 14.183, 27.689], [-6.023, 26.142, 27.689]]}, "structure_relaxed_by_DFT": {"cell_angstrom": [[3.521, 10.687, 0.0], [-10.564, 7.125, 0.0], [0.0, 0.0, 33.189]], "elements": ["Si", "Si", "Si", "Si", "Si", "Si", "Si", "Si", "Si", "Si", "Si", "Ti", "Ti", "Ti", "Ti", "Ti", "Ti", "Ti", "Ti", "Ti", "Ti", "Ti", "Si", "Si", "Si", "Si", "Si", "Si", "Si", "Si", "Si", "Si", "Si", "Si", "Si", "Si", "Si", "Si", "Si", "Si", "Si", "Si", "Si", "Si", "Ti", "Ti", "Ti", "Ti", "Ti", "Ti", "Ti", "Ti", "Ti", "Ti", "Ti", "Si", "Si", "Si", "Si", "Si", "Si", "Si", "Si", "Si", "Si", "Si", "Si", "Si", "Si", "Si", "Si", "Si", "Si", "Si", "Si", "Si", "Si", "Ti", "Ti", "Ti", "Ti", "Ti", "Ti", "Ti", "Ti", "Ti", "Ti", "Ti", "Si", "Si", "Si", "Si", "Si", "Si", "Si", "Si", "Si", "Si", "Si", "Si", "Si", "Si", "Si", "Si", "Si", "Si", "Si", "Si", "Si", "Si", "Ti", "Ti", "Ti", "Ti", "Ti", "Ti", "Ti", "Ti", "Ti", "Ti", "Ti", "Si", "Si", "Si", "Si", "Si", "Si", "Si", "Si", "Si", "Si", "Si", "In", "In", "In", "In", "In", "In", "In", "In", "In", "In", "In", "In", "In", "In", "In", "In", "In", "In", "In", "In", "In", "In", "In", "In", "In", "In", "In", "In", "In", "In", "In", "In", "In", "In", "In", "In", "In", "In", "In", "In", "In", "In", "In", "In", "In", "In", "In", "In", "In", "In", "In", "In", "In", "In", "In", "In"], "positions_angstrom": [[-7.048, 8.01, 5.5], [-7.048, 11.573, 5.5], [-7.048, 15.135, 5.5], [-3.527, 4.448, 5.5], [-3.527, 8.01, 5.5], [-3.527, 11.573, 5.5], [-3.527, 15.135, 5.5], [-0.005, 0.886, 5.5], [-0.005, 4.448, 5.5], [-0.005, 8.01, 5.5], [-0.005, 11.573, 5.5], [-5.286, 9.792, 5.985], [-5.286, 13.354, 5.985], [-8.808, 6.23, 5.985], [-1.765, 6.23, 5.985], [-1.765, 9.792, 5.985], [-1.765, 13.354, 5.985], [-5.286, 6.23, 5.985], [-8.808, 9.792, 5.985], [1.756, 6.23, 5.985], [1.756, 9.792, 5.985], [-1.765, 2.667, 5.985], [-5.285, 8.013, 7.952], [-5.285, 11.575, 7.952], [-5.285, 15.138, 7.952], [-1.764, 4.451, 7.952], [-1.764, 8.013, 7.952], [-1.764, 11.575, 7.952], [-5.285, 4.451, 7.952], [-8.806, 8.013, 7.952], [-8.806, 11.575, 7.952], [1.758, 8.013, 7.952], [1.758, 11.575, 7.952], [-7.046, 9.795, 7.958], [-7.046, 13.357, 7.958], [-7.046, 16.919, 7.958], [-3.524, 6.232, 7.958], [-3.524, 9.795, 7.958], [-3.524, 13.357, 7.958], [-7.046, 6.232, 7.958], [-0.003, 2.67, 7.958], [-0.003, 6.232, 7.958], [-0.003, 9.795, 7.958], [-3.524, 2.67, 7.958], [-7.044, 8.015, 9.954], [-7.044, 11.577, 9.954], [-7.044, 15.139, 9.954], [-3.522, 4.452, 9.954], [-3.522, 8.015, 9.954], [-3.522, 11.577, 9.954], [-3.522, 15.139, 9.954], [-0.001, 0.89, 9.954], [-0.001, 4.452, 9.954], [-0.001, 8.015, 9.954], [-0.001, 11.577, 9.954], [-5.282, 9.797, 10.545], [-5.282, 13.359, 10.545], [-8.804, 6.234, 10.545], [-1.761, 6.234, 10.545], [-1.761, 9.797, 10.545], [-1.761, 13.359, 10.545], [-5.282, 6.234, 10.545], [-8.804, 9.797, 10.545], [1.761, 6.234, 10.545], [1.761, 9.797, 10.545], [-1.761, 2.672, 10.545], [-5.28, 8.014, 12.133], [-5.284, 11.577, 12.135], [-5.281, 15.138, 12.136], [-1.757, 4.451, 12.133], [-1.759, 8.015, 12.136], [-1.758, 11.576, 12.135], [-5.278, 4.45, 12.136], [-8.802, 8.013, 12.136], [-8.802, 11.577, 12.135], [1.763, 8.014, 12.137], [1.766, 11.575, 12.135], [-7.042, 9.795, 12.699], [-7.043, 13.359, 12.701], [-7.039, 16.917, 12.702], [-3.517, 6.232, 12.694], [-3.522, 9.797, 12.695], [-3.52, 13.356, 12.692], [-7.039, 6.23, 12.693], [0.004, 2.668, 12.701], [0.002, 6.234, 12.698], [0.005, 9.793, 12.696], [-3.513, 2.666, 12.695], [-7.037, 8.005, 14.708], [-7.045, 11.576, 14.714], [-7.038, 15.137, 14.724], [-3.506, 4.448, 14.702], [-3.524, 8.011, 14.702], [-3.52, 11.577, 14.711], [-3.512, 15.13, 14.714], [0.012, 0.882, 14.719], [0.006, 4.452, 14.713], [0.001, 8.018, 14.724], [0.011, 11.57, 14.715], [-5.282, 9.797, 14.714], [-5.278, 13.353, 14.718], [-8.792, 6.222, 14.727], [-1.755, 6.234, 14.718], [-1.758, 9.798, 14.712], [-1.752, 13.35, 14.706], [-5.276, 6.225, 14.713], [-8.798, 9.79, 14.721], [1.76, 6.238, 14.732], [1.765, 9.794, 14.727], [-1.75, 2.661, 14.719], [-5.288, 8.0, 16.671], [-5.278, 11.602, 16.67], [-5.257, 15.111, 16.672], [-1.735, 4.449, 16.678], [-1.786, 8.025, 16.661], [-1.753, 11.575, 16.655], [-5.241, 4.434, 16.649], [-8.766, 7.985, 16.667], [-8.822, 11.589, 16.671], [1.75, 8.034, 16.686], [1.77, 11.538, 16.684], [-7.041, 9.808, 17.218], [-7.067, 13.387, 17.278], [-7.001, 16.882, 17.32], [-3.513, 6.227, 17.284], [-3.547, 9.802, 17.248], [-3.436, 13.348, 17.377], [-6.977, 6.147, 17.406], [0.019, 2.634, 17.264], [-0.05, 6.296, 17.415], [-0.074, 9.794, 17.418], [-3.482, 2.659, 17.252], [1.797, 9.806, 19.475], [0.389, 15.136, 19.437], [-2.616, 15.037, 19.508], [-5.382, 16.359, 19.522], [3.418, 15.062, 19.432], [-0.36, 18.664, 19.419], [-3.374, 18.756, 19.431], [-6.61, 19.114, 19.574], [2.636, 18.74, 19.519], [0.322, 21.898, 19.53], [-3.982, 21.83, 19.527], [-0.284, 11.935, 19.533], [-5.311, 13.332, 19.443], [-5.146, 24.61, 19.519], [-1.564, 11.172, 22.354], [-2.27, 14.438, 22.422], [-5.57, 15.666, 22.418], [-8.763, 16.997, 22.461], [0.21, 16.579, 22.173], [-3.02, 17.691, 22.288], [-6.216, 19.088, 22.508], [1.001, 13.165, 22.227], [-0.564, 19.902, 22.252], [-3.686, 21.017, 22.384], [-7.171, 22.379, 22.42], [-1.257, 23.107, 22.319], [-4.545, 24.33, 22.43], [2.688, 18.568, 22.465], [-0.201, 9.743, 25.022], [-0.956, 13.051, 25.022], [-4.226, 14.323, 25.022], [-7.495, 15.595, 25.022], [1.56, 15.086, 25.022], [-1.71, 16.359, 25.022], [-4.98, 17.631, 25.022], [-8.25, 18.903, 25.022], [0.805, 18.394, 25.022], [-2.465, 19.666, 25.022], [-5.735, 20.939, 25.022], [0.05, 21.702, 25.022], [-3.219, 22.974, 25.022], [-6.489, 24.247, 25.022], [0.256, 11.672, 27.721], [-0.499, 14.98, 27.721], [-3.769, 16.253, 27.721], [-7.039, 17.525, 27.721], [2.016, 17.016, 27.721], [-1.254, 18.288, 27.721], [-4.524, 19.56, 27.721], [-7.793, 20.833, 27.721], [1.262, 20.324, 27.721], [-2.008, 21.596, 27.721], [-5.278, 22.868, 27.721], [-3.014, 12.945, 27.721], [-6.284, 14.217, 27.721], [-6.033, 26.176, 27.721]]}, "work_of_adhesion_is_capped": "The calculated work to part is larger than the metal's own work of cohesion, so the work of adhesion is the latter. The work to part is the interface's, and a margin of under about 0.1 J/m² doesn't settle which would break first.", "notes_on_the_results": {"warnings": ["The first layer's atoms have moved sideways against one another by 0.9 Å in rms, so that layer has turned or rearranged under the rest of the film, and the results are for that structure. In PET-MAD this placing takes 1.26 J/m² to part, against a median of 1.23 for all 16.", "The ceramic's top, from which the height is taken, is at its highest Si, and 0.24 Å above the bare face's. Of the atoms in its outer 1 Å, 6 of 11 Si have risen by 0.10 to 0.24 Å. The rest have kept their heights within 0.1 Å."]}, "run_times": ["search of a film's placings with PET-MAD (188 atoms): 264 s on 16 vCPUs (AMD EPYC).", "r²SCAN+rVV10 relaxation of a slab, 5 runs (56 to 188 atoms): 68 to 774 s each on 16 vCPUs (AMD EPYC)."]}